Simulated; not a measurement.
{"formula": "YSc3S6", "space_group": "P2_1/m", "property": "Bader charges", "method": {"name": "r²SCAN, with Bader's analysis of the density", "program": "our DFT code", "known_error": "In our tests on over 100 crystals, our DFT code's and VASP's mean charges of an element differed by 0.01 e in the median, and by about 0.3 e at most, in perchlorates, where our DFT code's match a calculation with all the electrons."}, "notes": ["Sites are numbered by element in the order of the structure's list, and are given only where an element's atoms differ by 0.05 e or more.", "A Bader charge is not an oxidation state: in a salt it's usually smaller, and in an alloy it also counts how the atoms share the space.", "Our own script averages the atoms' charges, and gives any maximum of the density on a bond between two like atoms of a non-metal or metalloid to those atoms."], "values": {"mean_charges_e": {"Y": 2.03, "Sc": 1.88, "S": -1.28}, "charges_of_unlike_sites_e": {"S1": -1.31, "S2": -1.28, "S3": -1.22, "S4": -1.31, "S5": -1.24, "S6": -1.32}, "mean_basin_volumes_Å3": {"Y": 14.2, "Sc": 10.2, "S": 26.5}}, "structure": {"cell": {"a": 10.63, "b": 3.762, "c": 10.804, "beta": 109.54}, "sites": [["Y", "2e", 0.0488, 0.25, 0.1974], ["Sc", "2e", 0.1612, 0.25, 0.5878], ["Sc", "2e", 0.441, 0.25, 0.3348], ["Sc", "2e", 0.682, 0.25, 0.9992], ["S", "2e", 0.1177, 0.25, 0.965], ["S", "2e", 0.3929, 0.25, 0.559], ["S", "2e", 0.4744, 0.25, 0.1129], ["S", "2e", 0.7335, 0.25, 0.7697], ["S", "2e", 0.7995, 0.25, 0.2504], ["S", "2e", 0.92, 0.25, 0.5913]], "relaxed_in": "r²SCAN", "starting_structure": "a calculated one from the Alexandria database"}, "ground_state": {"method": "r²SCAN", "program": "our DFT code", "energy_above_hull_meV_per_atom": 30, "magnetic_order": "none"}, "notes_on_the_results": {"notes": ["The remaining notes are on the crystal's structure and ground state.", "The crystal lies 30 meV per atom above another structure of this formula, one from our own calculations in space group C2/m.", "At its size, the gap in r²SCAN is typically 20 to 40% too narrow, by our tests, and can be under half the real one."]}, "run_times": {"this_property": ["Our DFT code, r²SCAN single point with Bader charges (20 atoms, 90 k-points): 15 s on 16 vCPUs (AMD EPYC)."]}}